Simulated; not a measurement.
{"material": "amorphous Al₈₆Hf₇Si₇ oxide", "nominal_atomic_percent": {"Al": 33.46, "Hf": 2.72, "O": 61.09, "Si": 2.72}, "how_its_cells_were_made": "The learned potential PET-MAD-S 1.6 cooled 6 melts of about 102 atoms (starting temperature 3000 to 3500 K) at 67 to 78 K/ps, with its pressure corrected to DFT's, to 45% of their starting temperature, and then to 300 K in a few ps. VASP, in r²SCAN+rVV10 without spin, then relaxed each glass's atoms and volume at 0 K. Springs kept the hot anions from pairing. So fast a quench leaves more disorder than a real glass has, and the composition may really crystallise or unmix.", "cell": "Number 1 of 6. One cell's values scatter about the glass's.", "atoms_in_the_cell": {"Al": 34, "Hf": 3, "O": 63, "Si": 3}, "structure": {"method": "A learned potential's quench, last relaxed in r²SCAN+rVV10 by our DFT code.", "cubic_cell_side_angstrom": 10.2, "positions_angstrom": {"Al": [[4.34, 7.27, 9.76], [6.64, 6.85, 2.73], [8.76, 2.92, 9.93], [7.94, 9.27, 6.59], [0.43, 2.43, 8.0], [8.81, 4.9, 7.62], [9.53, 0.2, 0.09], [10.1, 6.83, 5.62], [4.46, 8.37, 6.65], [2.19, 6.5, 7.95], [0.2, 0.88, 5.16], [0.7, 3.6, 1.93], [0.17, 5.46, 9.91], [7.72, 4.71, 1.43], [3.68, 8.05, 3.67], [6.68, 0.99, 1.2], [1.38, 0.48, 2.7], [6.45, 4.34, 3.83], [1.38, 8.47, 10.2], [3.76, 5.51, 5.15], [3.67, 9.81, 1.2], [3.54, 0.76, 5.02], [1.16, 6.22, 2.68], [3.21, 0.24, 7.84], [6.33, 0.22, 8.2], [7.73, 2.19, 5.95], [8.63, 1.97, 2.95], [0.8, 4.03, 5.26], [2.81, 4.51, 0.23], [7.1, 6.84, 5.82], [0.52, 8.92, 7.63], [5.67, 2.89, 9.81], [4.28, 5.6, 2.3], [6.32, 4.17, 6.88]], "Hf": [[7.94, 7.77, 9.8], [3.56, 3.5, 7.44], [9.29, 8.37, 2.65]], "O": [[7.11, 0.69, 6.62], [2.77, 9.35, 2.76], [3.14, 9.57, 6.16], [9.81, 9.96, 6.5], [3.19, 8.34, 0.38], [3.81, 7.21, 8.02], [2.99, 1.42, 1.68], [0.93, 10.17, 0.91], [7.82, 3.59, 2.89], [8.65, 7.73, 5.98], [4.97, 7.35, 2.63], [8.41, 1.62, 1.05], [10.07, 9.9, 3.58], [5.45, 9.88, 1.67], [8.89, 1.76, 4.73], [7.22, 8.5, 3.34], [9.53, 1.52, 9.06], [7.07, 6.01, 4.29], [8.89, 6.11, 9.07], [3.83, 3.09, 9.76], [1.23, 6.84, 9.37], [2.38, 4.59, 5.85], [6.25, 8.28, 6.22], [10.03, 3.99, 8.71], [9.42, 4.2, 0.91], [6.05, 7.52, 9.92], [3.7, 1.71, 6.59], [4.29, 1.97, 3.87], [6.58, 3.34, 5.3], [7.1, 0.83, 3.02], [6.13, 5.19, 2.06], [5.5, 3.2, 8.07], [2.42, 4.81, 8.58], [6.39, 1.22, 9.63], [4.71, 4.79, 3.91], [3.92, 7.26, 5.29], [0.77, 4.48, 3.51], [0.23, 2.03, 2.58], [2.05, 1.89, 8.46], [4.0, 5.78, 0.46], [8.1, 6.63, 1.61], [7.58, 9.16, 8.34], [2.8, 6.43, 3.22], [0.56, 2.51, 6.24], [1.92, 9.38, 8.5], [0.05, 7.0, 3.9], [3.41, 3.92, 1.99], [8.04, 3.28, 7.32], [5.47, 2.39, 1.45], [4.88, 9.63, 4.25], [0.56, 7.62, 1.53], [1.53, 2.95, 0.42], [3.57, 0.57, 9.8], [7.2, 3.81, 10.11], [9.87, 8.87, 9.25], [4.72, 4.9, 6.54], [9.85, 5.15, 6.11], [4.83, 9.66, 7.94], [8.35, 9.3, 0.98], [1.35, 5.22, 1.13], [7.26, 5.65, 7.08], [1.07, 7.38, 6.8], [1.83, 1.0, 4.43]], "Si": [[2.65, 1.88, 10.09], [6.11, 9.73, 3.22], [4.1, 2.5, 2.39]]}}, "density": {"method": "The volume that VASP's r²SCAN+rVV10 gave after the learned potential's quench.", "known_error": "It was 4% from the measured density (root mean square) in 45 oxide glasses and dense films.", "g_per_cm3": 3.98}, "thermal_conductivity": {"method": "Calculated by the harmonic theory of Allen and Feldman, in r²SCAN+rVV10 without spin, by our plane-wave PAW DFT code. That relaxed the cell's atoms again at its volume, to 0.003 eV/Å, and found its force constants by perturbation theory, at 500 eV and Γ. They were interpolated to 4×4×4 wavevectors, with the long-ranged forces of the Born charges. A mode's diffusivity sums its couplings to the others by the heat flux, and we gave that sum's delta function a Gaussian's standard deviation of 1.5 meV, which is four spacings of the lower half of the modes. The modes have Bose–Einstein statistics, and the structure is frozen at every temperature. Anharmonicity, the long free paths of sound waves, any electrons' heat and a film's interfaces are left out.", "known_error": "It usually reads low, and it failed its check on films. For about 55 bulk oxide glasses at room temperature, it gave a median 0.8 of the measured value, and 0.65 to 1.1 for eight in ten. About a quarter of those were measured as diffusivities, which we multiplied by our own heat capacities. For 19 oxide and nitride films the median was 0.8 too, but that range was 0.5 to 1.6, and it predicted the changes between one laboratory's films no better than assuming none. In–Zn and In–Ga–Zn oxides read 0.45 to 0.75, and no oxide of Hf or Zr could be checked. Other temperatures are nearly unchecked, and the cold values can be much lower still, as Si₃N₄'s was at 100 K.", "cautions": ["Some of these results are doubtful; see the notes after them."], "at_300_k_w_per_m_k": 1.42, "along_x_y_and_z_at_300_k_w_per_m_k": [1.36, 1.41, 1.48], "by_temperature_w_per_m_k": {"100 K": 0.484, "150 K": 0.807, "200 K": 1.07, "250 K": 1.27, "300 K": 1.42, "400 K": 1.61, "500 K": 1.72, "600 K": 1.78}, "notes_on_the_results": {"cautions": ["In this cell, halving or doubling the Gaussian changes the value at 100 K by 11%."]}}, "dielectric_response": {"method": "Perturbation theory in r²SCAN+rVV10 by our DFT code, on a shifted 2×2×2 mesh, with the ions' part from the harmonic modes at Γ. One soft mode can dominate that part in a cell.", "known_error": "These weren't themselves checked against measurements. In 356 oxide cells both constants were a median 2% above those of a method in VASP, whose static constant erred by about 25% against measured oxides. That one was 1.6 to 1.8 times too high for five of nine films with much La or Zr, and only 0.4 to 0.6 of the four highest measured constants, those of Nb₂O₅, SrTa₂O₆, LaLuO₃ and a bismuth borate.", "electronic_dielectric_constant": 3.03, "static_dielectric_constant": 9.4, "mean_born_charges_e": {"Al": 2.88, "Hf": 4.44, "O": -1.92, "Si": 3.31}}, "run_times": ["r²SCAN+rVV10 relaxation, perturbation theory with a field and Allen–Feldman sums in our DFT code (103 atoms): 396 s on 16 vCPUs (AMD EPYC)."]}